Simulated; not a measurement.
{"stack_from_the_bottom_up": "Pd3Si-terminated Pd2Si(0001) | about 7.5 Cl atoms per nm² | Pd3Si2-terminated Pd2Si(0001)", "subject": "The electrical resistance and the adhesion of a join that holds foreign atoms, such as an etch, a precursor or the air leaves, as at the floor of a via in a chip's wiring.", "series": ["Conductors on both sides of about 7.5 Cl atoms per nm² (what changes is the conductor)", "About 7.5 foreign atoms per nm² between two crystals of Pd3Si-terminated Pd2Si(0001) (what changes is their element)"], "method": {"structure": "Plane-wave PAW r²SCAN in our DFT code, at 0 K, with a smooth cutoff centred on 450 eV and no spin–orbit coupling. The slab has 197 atoms and 109 Å², with vacuum beyond it and a dipole correction. Its crystals share one plane lattice, at which each bulk was relaxed along the normal. Each lead's outer planes keep that bulk's spacing, and the upper ones move as one block. The rest was relaxed with 8 k-points in the plane and 0.2 eV of Gaussian smearing, without spin.", "search": "The learned potentials PET-MAD-XS and PET-MAD proposed forms, in 1,080 relaxations and short anneals. Those varied each crystal's translation and twin, the foreign atoms' places, those of a compound's unlike atoms, and the number of each lead's atoms at its face (by whole formula units), which come from or go to its bulk. 4 of 4 independent searches ended within 0.01 J/m² of PET-MAD's lowest. r²SCAN relaxed 13 forms, and the lowest that kept both leads' crystals whole is given. The faces, their orientation and the repeat were chosen, and the foreign atoms were kept at the join and from forming a gas's molecules, so their loss wasn't tried.", "resistance": "Landauer transmission at zero bias between two semi-infinite perfect crystals, from plane-wave PAW DFT in our DFT code, in r²SCAN, PBEsol and LAK (the meta-GGA of Lebeda, Aschebrock and Kümmel), all on one structure. The junction's potential comes from a slab of 359 atoms, with about 15 Å or more of each crystal, k-points that span 38 Å or more, a Gaussian smearing of 0.1 eV and no search for lower electronic states. Each crystal's potential comes from a bulk run of its own. The plane waves fade out smoothly around 390 eV in r²SCAN, 390 eV in PBEsol and 570 eV in LAK. The conductance per area, G, is averaged over the electrons' energies at 300 K, with the atoms at rest, and is summed over 52 inequivalent k-points in r²SCAN, on a fixed mesh of 10×10. With G₁ and G₂ the perfect crystals' ballistic conductances, the specific resistance is 1/G − (1/G₁ + 1/G₂)/2, a formula that takes the arriving electrons' directions to be randomised. 1 fΩ m² is 10⁻¹⁵ Ω m².", "adhesion": "The work of separation is the least that was found for a cut at the join, with the foreign atoms free to take any place on either face, so a fast crack may need more. The leads' atoms only relax after each such move, though that can rebuild a face. None comes from or goes to the bulk on parting, so the faces keep any vacancies of the join. The potentials relaxed 949 partings, and r²SCAN their best 6. Those came from two independent searches, whose works agreed within 0.01 J/m². They tried other places for the foreign atoms only in cuts that ran among them or within about a plane of the nearest, though then from any depth, and only relaxed the other cuts. Each half keeps the stack's plane lattice, and was shaken and relaxed by r²SCAN, with no other search for reconstructions. The energies are single points with 16 k-points and 0.15 eV of smearing, extrapolated to none, each with a search for lower electronic states, which tries other magnetic orders in r²SCAN only. PBEsol and RPBE use r²SCAN's structures, scaled evenly to their own mean volume of the two leads."}, "checks_and_errors": {"resistance": "This method missed its lab check. On sharp joins of 27 pairs of elemental metals, the main method differed from the resistances measured in cold, mostly sputtered multilayers by a factor of 1.8 on average, with 16 too high, and several off by over threefold. A magnet counted by a quarter of the sum of its two spins' resistances. Without the 4 pairs that mix most in those samples the mean factor was 1.6. Where two pairs' measurements differ by over 75%, it ordered them rightly 83% of the time. Through a layer of h-BN it was many orders of magnitude under the one measurement, whose transferred sheet may not have been in clean contact. We found no usable measurement for a conducting liner, a residue or a compound's join. As a second code, SIESTA with TBtrans repeated 88 of our smaller junctions in PBEsol, on the same structures and by the same formula. Of those, 53 had a liner or residue, and 81 were drawn at random. It gave no result on 2 more. It hadn't finished 2 more. Our DFT code's whole resistance differed from SIESTA's by a median 1.9%, and by at most 17%.", "adhesion": "Works of adhesion missed our lab check, on 12 similar pairs, nearly all with Cu. Clean cells at 0 K differed from the measurements, most of which were made hot, by 99% of their size on average (10 too high).", "our_tests_of_these_stacks": "In 12 stacks, longer leads with refined k-points moved the resistance by under 4%, but by 9% through graphene. In eight, denser k-points moved the work by under 1%. The structure is far less sure. Nearly tied forms have differed twofold in resistance. In ten such joins a repeat of 1.6 to 2 times the area, with nearly the same amount, changed the resistance by a median 11% and by up to 33%. It changed the work by a median 11% and by up to 43%, except that the weakest join's doubled. Those changes include any misses of the searches. In 12 drawn at random, a search of twice the effort from another seed ended over 0.01 J/m² lower twice and higher twice, by up to 0.09 J/m² (about 4% of a typical work). ", "limits": "A join with foreign atoms is in the lowest form that was found with the conductors' faces free to rearrange, and not as a process would leave it. Leads of one conductor are aligned or twinned, so their clean join has no ordinary grain boundary and little or no resistance, whereas two conductors' has its own. The repeat is too small for wide islands. Semilocal functionals can make an oxide or a halide conduct too well."}, "layers_in_r²SCAN": {"lower Pd2Si": {"crystal": "Fe2P type", "surface_cells": 3, "principal_strains_in_the_plane_percent": [0.0, 0.0], "strain_along_the_normal_percent": 0.0}, "Cl": {"atoms": {"Cl": 8}, "atoms_per_nm2": 7.4, "range_of_their_heights_A": 0.38}, "upper Pd2Si": {"crystal": "Fe2P type", "surface_cells": 3, "principal_strains_in_the_plane_percent": [0.0, 0.0], "strain_along_the_normal_percent": 0.0, "least_angle_between_its_closest_rows_and_those_of_the_crystal_below_deg": 0, "orientation": "the lower lead's"}, "the_conductor's_atoms_at_the_join_beyond_two_perfect_faces": 0}, "resistance": {"by_method": {"r²SCAN": {"specific_resistance_fOhm_m2": 8.09, "conductance_per_fOhm_m2": 0.09815, "perfect_crystal's_ballistic_conductance_per_fOhm_m2": 0.476, "percent_of_channels_reflected": 79.4, "change_in_the_resistance_on_every_other_k_point_percent": -0.3}, "PBEsol": {"specific_resistance_fOhm_m2": 7.43, "conductance_per_fOhm_m2": 0.1048, "perfect_crystal's_ballistic_conductance_per_fOhm_m2": 0.473, "percent_of_channels_reflected": 77.8, "change_in_the_resistance_on_every_other_k_point_percent": 0.5}, "LAK": {"specific_resistance_fOhm_m2": 8.47, "conductance_per_fOhm_m2": 0.09469, "perfect_crystal's_ballistic_conductance_per_fOhm_m2": 0.479, "percent_of_channels_reflected": 80.2, "change_in_the_resistance_on_every_other_k_point_percent": -1.4}}, "range_across_methods_as_percent_of_their_mean": 13.1, "what_it_adds_to_a_via_of_10_by_10_nm_in_r²SCAN_ohm": 80.9}, "adhesion": {"the weakest cut": {"work_of_separation_J_m2": {"r²SCAN": 0.57, "PBEsol": 0.62, "RPBE": 0.09}, "Cl_atoms_on_each_half": {"lower": 5, "upper": 3}, "outer_layers_of_each_relaxed_half_ending_at_its_face": {"lower": "9 Pd + 6 Si / 7 Pd + 3 Si / 5 Cl", "upper": "9 Pd + 3 Si / 9 Pd + 6 Si (over 0.7 Å) / 3 Cl + 2 Pd (over 0.8 Å)"}, "work_functions_of_the_parted_faces_in_r²SCAN_eV": {"lower half": 5.47, "upper half": 5.32}}}, "other_low_forms": [{"r²SCAN_energy_over_the_given_form_J_m2": 0.009, "r²SCAN_specific_resistance_fOhm_m2": 7.81}, {"r²SCAN_energy_over_the_given_form_J_m2": 0.014, "r²SCAN_specific_resistance_fOhm_m2": 8.19}], "with_copper_for_comparison": {"Cu(111) | about 7.5 Cl atoms per nm² | Cu(111)": {"specific_resistance_fOhm_m2": {"r²SCAN": 3.69, "PBEsol": 2.92, "LAK": 4.34}, "work_of_separation_J_m2": {"r²SCAN": 0.26, "PBEsol": 0.26}}}, "bonds_and_charges_in_r²SCAN": {"Cl": {"its_atoms": {"Cl": {"atoms": 8, "mean_bader_charge_e": -0.57}}, "their_neighbours": {"Cl-Si": {"shortest_A": 2.11, "within_2.56_A": {"for_each_atom": 0.2, "mean_A": 2.11}}, "Cl-Cl": {"shortest_A": 3.4}, "Cl-Pd": {"shortest_A": 2.49, "within_2.89_A": {"for_each_atom": 3.1, "mean_A": 2.62}}}, "the_leads'_atoms_that_it_touches_beyond_that_range": {"Pd": {"atoms": 17, "mean_bader_charge_e": -0.18}, "Si": {"atoms": 2, "mean_bader_charge_e": 1.25}}}, "the leads' deeper relaxed planes": {"lower Pd2Si": {"Pd": {"atoms": 27, "mean_bader_charge_e": -0.43}, "Si": {"atoms": 15, "mean_bader_charge_e": 0.79}}, "upper Pd2Si": {"Si": {"atoms": 12, "mean_bader_charge_e": 0.76}, "Pd": {"atoms": 27, "mean_bader_charge_e": -0.37}}}, "net_bader_charge_e_per_nm2": {"Cl": -4.2}}, "notes": ["From the bottom up, the repeat's layers of atoms around the Cl are 9 Pd + 6 Si / 7 Pd + 3 Si / 8 Cl + 2 Pd (over 0.8 Å) / 9 Pd + 6 Si (over 0.8 Å) / 9 Pd + 3 Si, with 1.7, 1.9, 2.5 and 1.6 Å between their mean heights. The plane there that the fewest bonds between the leads' atoms cross has 6% as many as in the lower crystal, counting a bond as fading from 2.62 to 2.93 Å.", "On parting, 1 Pd of the leads moved by over 1 Å (up to 1.1), and the work includes whatever that rebuilding gains.", "A small or negative work, as in RPBE, is unsure, since these methods have no long-range dispersion and only r²SCAN relaxed the gap."], "structure": {"about": "The relaxed slab. Its first 39 atoms and its next 42 are perfect crystal, which the lower and the upper lead continue.", "cell_A": [[11.2092, 0.0, 0.0], [-5.6046, 9.7074, 0.0], [0.0, 0.0, 39.0]], "atoms_A": [["Pd", 7.473, 3.925, 10.001], ["Pd", 1.868, 0.689, 10.001], ["Pd", 1.868, 7.16, 10.001], ["Pd", 5.267, 7.745, 10.001], ["Pd", -0.338, 4.509, 10.001], ["Pd", 5.267, 1.274, 10.001], ["Pd", 9.679, 1.274, 10.001], ["Pd", -1.531, 7.745, 10.001], ["Pd", 4.074, 4.509, 10.001], ["Si", 7.473, 0.0, 10.001], ["Si", -3.736, 6.472, 10.001], ["Si", 1.868, 3.236, 10.001], ["Pd", 7.473, 1.713, 8.251], ["Pd", -3.736, 8.185, 8.251], ["Pd", 1.868, 4.949, 8.251], ["Pd", 3.352, 8.851, 8.251], ["Pd", -2.253, 5.615, 8.251], ["Pd", 3.352, 2.379, 8.251], ["Pd", 0.385, 2.379, 8.251], ["Pd", 0.385, 8.851, 8.251], ["Pd", 5.989, 5.615, 8.251], ["Si", -1.868, 3.236, 8.251], ["Si", 3.736, 0.0, 8.251], ["Si", 3.736, 6.472, 8.251], ["Si", 0.0, 0.0, 8.251], ["Si", 0.0, 6.472, 8.251], ["Si", 5.605, 3.236, 8.251], ["Pd", 7.473, 3.925, 6.5], ["Pd", 1.868, 0.689, 6.5], ["Pd", 1.868, 7.16, 6.5], ["Pd", 5.267, 7.745, 6.5], ["Pd", -0.338, 4.509, 6.5], ["Pd", 5.267, 1.274, 6.5], ["Pd", 9.679, 1.274, 6.5], ["Pd", -1.531, 7.745, 6.5], ["Pd", 4.074, 4.509, 6.5], ["Si", 7.473, 0.0, 6.5], ["Si", -3.736, 6.472, 6.5], ["Si", 1.868, 3.236, 6.5], ["Si", -0.151, 3.975, 28.249], ["Si", 5.454, 0.739, 28.249], ["Si", 5.454, 7.211, 28.249], ["Si", -2.019, 7.211, 28.249], ["Si", 3.586, 3.975, 28.249], ["Si", 9.19, 0.739, 28.249], ["Pd", 0.234, 6.354, 28.249], ["Pd", 5.838, 3.118, 28.249], ["Pd", -5.371, 9.59, 28.249], ["Pd", 8.805, 3.118, 28.249], ["Pd", -2.404, 9.59, 28.249], ["Pd", 3.201, 6.354, 28.249], ["Pd", 7.322, 5.688, 28.249], ["Pd", 1.717, 2.452, 28.249], ["Pd", 1.717, 8.924, 28.249], ["Si", 7.322, 3.975, 30.0], ["Si", 1.717, 0.739, 30.0], ["Si", 1.717, 7.211, 30.0], ["Pd", -1.681, 5.248, 30.0], ["Pd", 3.923, 2.013, 30.0], ["Pd", 3.923, 8.484, 30.0], ["Pd", -0.488, 2.013, 30.0], ["Pd", -0.488, 8.484, 30.0], ["Pd", 5.116, 5.248, 30.0], ["Pd", -3.887, 7.9, 30.0], ["Pd", 1.717, 4.664, 30.0], ["Pd", 7.322, 1.428, 30.0], ["Si", -0.151, 3.975, 31.75], ["Si", 5.454, 0.739, 31.75], ["Si", 5.454, 7.211, 31.75], ["Si", -2.019, 7.211, 31.75], ["Si", 3.586, 3.975, 31.75], ["Si", 9.19, 0.739, 31.75], ["Pd", 0.234, 6.354, 31.75], ["Pd", 5.838, 3.118, 31.75], ["Pd", -5.371, 9.59, 31.75], ["Pd", 8.805, 3.118, 31.75], ["Pd", -2.404, 9.59, 31.75], ["Pd", 3.201, 6.354, 31.75], ["Pd", 7.322, 5.688, 31.75], ["Pd", 1.717, 2.452, 31.75], ["Pd", 1.717, 8.924, 31.75], ["Pd", 7.563, 3.987, 17.002], ["Pd", 1.865, 0.729, 16.82], ["Pd", 1.942, 7.221, 16.815], ["Pd", 5.351, 7.744, 17.01], ["Pd", -0.331, 4.47, 16.82], ["Pd", 5.358, 1.303, 16.865], ["Pd", -1.558, 7.781, 16.932], ["Si", 1.812, 9.663, 16.968], ["Si", -3.719, 6.51, 17.249], ["Si", 1.766, 3.171, 16.927], ["Pd", 7.591, 1.713, 15.292], ["Pd", -3.742, 8.131, 15.246], ["Pd", 1.925, 4.918, 15.269], ["Pd", 3.428, 8.94, 15.275], ["Pd", -2.299, 5.679, 15.261], ["Pd", 3.376, 2.45, 15.272], ["Pd", 0.306, 2.332, 15.17], ["Pd", 0.355, 8.843, 15.205], ["Pd", 5.977, 5.597, 15.372], ["Si", -1.877, 3.338, 15.139], ["Si", 3.729, 0.037, 15.232], ["Si", 3.754, 6.522, 15.221], ["Si", -5.533, 9.665, 15.081], ["Si", 0.016, 6.45, 15.25], ["Si", 5.68, 3.212, 15.273], ["Pd", 7.412, 3.928, 13.52], ["Pd", 1.933, 0.685, 13.493], ["Pd", 1.873, 7.163, 13.516], ["Pd", 5.233, 7.664, 13.504], ["Pd", -0.327, 4.559, 13.49], ["Pd", 5.288, 1.3, 13.511], ["Pd", 9.677, 1.277, 13.453], ["Pd", -1.541, 7.748, 13.464], ["Pd", 4.127, 4.53, 13.532], ["Si", 7.494, 0.015, 13.501], ["Si", 7.431, 6.442, 13.497], ["Si", 1.9, 3.252, 13.497], ["Pd", 7.476, 1.717, 11.752], ["Pd", -3.756, 8.176, 11.763], ["Pd", 1.882, 4.95, 11.764], ["Pd", 3.351, 8.847, 11.757], ["Pd", -2.271, 5.607, 11.76], ["Pd", 3.359, 2.391, 11.759], ["Pd", 0.398, 2.386, 11.765], ["Pd", 0.39, 8.857, 11.764], ["Pd", 5.989, 5.607, 11.728], ["Si", -1.862, 3.238, 11.722], ["Si", 3.738, 0.0, 11.738], ["Si", 3.736, 6.469, 11.727], ["Si", -0.001, 0.004, 11.72], ["Si", -0.001, 6.474, 11.749], ["Si", 5.606, 3.231, 11.731], ["Si", -0.175, 4.018, 21.709], ["Si", 5.408, 0.65, 21.7], ["Si", 5.553, 7.194, 21.305], ["Si", -2.201, 7.149, 21.085], ["Si", 3.648, 4.001, 21.713], ["Si", 9.208, 0.71, 21.851], ["Pd", 0.141, 6.278, 21.124], ["Pd", 5.721, 3.01, 21.193], ["Pd", -5.428, 9.598, 21.209], ["Pd", 8.908, 3.059, 21.278], ["Pd", -2.388, 9.567, 21.109], ["Pd", 3.307, 6.289, 21.115], ["Pd", 7.236, 5.535, 21.075], ["Pd", 1.726, 2.552, 21.296], ["Pd", 1.712, 8.99, 21.337], ["Si", 7.301, 3.984, 22.878], ["Si", 1.747, 0.691, 22.877], ["Si", 1.707, 7.161, 22.834], ["Pd", -1.808, 5.421, 22.926], ["Pd", 3.896, 1.958, 23.02], ["Pd", 4.007, 8.308, 22.952], ["Pd", -0.402, 2.02, 23.045], ["Pd", -0.632, 8.287, 22.902], ["Pd", 5.202, 5.373, 22.972], ["Pd", -3.826, 7.873, 22.933], ["Pd", 1.738, 4.73, 23.001], ["Pd", 7.265, 1.501, 23.027], ["Si", -0.139, 3.978, 24.851], ["Si", 5.447, 0.731, 24.803], ["Si", 5.461, 7.206, 24.839], ["Si", -2.024, 7.2, 24.808], ["Si", 3.58, 3.989, 24.878], ["Si", 9.184, 0.73, 24.782], ["Pd", 0.243, 6.346, 24.735], ["Pd", 5.818, 3.154, 24.738], ["Pd", -5.356, 9.575, 24.717], ["Pd", 8.818, 3.151, 24.71], ["Pd", -2.41, 9.579, 24.744], ["Pd", 3.187, 6.352, 24.763], ["Pd", 7.317, 5.672, 24.761], ["Pd", 1.74, 2.45, 24.767], ["Pd", 1.699, 8.899, 24.649], ["Si", 7.329, 3.964, 26.488], ["Si", 1.711, 0.728, 26.49], ["Si", 1.709, 7.235, 26.481], ["Pd", -1.68, 5.249, 26.503], ["Pd", 3.937, 1.992, 26.513], ["Pd", 3.901, 8.51, 26.485], ["Pd", -0.5, 1.995, 26.496], ["Pd", -0.478, 8.489, 26.492], ["Pd", 5.123, 5.259, 26.519], ["Pd", -3.885, 7.898, 26.501], ["Pd", 1.707, 4.674, 26.522], ["Pd", 7.328, 1.42, 26.469], ["Cl", 3.715, 6.609, 18.601], ["Cl", 7.968, 0.271, 18.977], ["Cl", 5.84, 3.168, 18.68], ["Cl", 0.171, 0.109, 18.606], ["Cl", 0.314, 6.597, 18.663], ["Cl", -1.704, 3.295, 18.688], ["Cl", 2.319, 3.502, 18.931], ["Cl", 3.827, 0.126, 18.638], ["Pd", -4.109, 7.789, 19.447], ["Pd", -2.232, 5.842, 18.977]]}, "run_times": ["r²SCAN relaxation of a bulk crystal, in our DFT code (9 atoms): 20 s on 16 vCPUs (Intel Xeon).", "r²SCAN relaxation of the bulk crystals on their common plane lattice, in our DFT code (9 atoms): 30 s on 16 vCPUs (AMD EPYC).", "search for the stack's forms with the learned potentials PET-MAD-XS and PET-MAD, 4 runs (197 atoms): 2,794 to 4,322 s each on 16 vCPUs (AMD EPYC, Intel Xeon).", "r²SCAN relaxation of the stack, in our DFT code, 13 runs (194 to 203 atoms): 23 to 34 s each on one H100.", "r²SCAN single point of a strained bulk crystal, in our DFT code (9 atoms): 56 s on 16 vCPUs (Intel Xeon).", "r²SCAN single point, in our DFT code, 4 runs (96 to 197 atoms): 36 to 75 s each on one H100.", "search for the weakest cut with the learned potentials PET-MAD-XS and PET-MAD, 2 runs (197 atoms): 639 to 707 s each on 16 vCPUs (AMD EPYC, Intel Xeon).", "r²SCAN relaxation of one of the parted halves, in our DFT code, 12 runs (95 to 102 atoms): 121 to 792 s each on 16 vCPUs (AMD EPYC, Intel Xeon).", "r²SCAN single point, in our DFT code, in which at least one calculation stopped for want of memory: 706 s on 16 vCPUs (AMD EPYC).", "PBEsol relaxation of a bulk crystal, in our DFT code (9 atoms): 14 s on 16 vCPUs (AMD EPYC).", "PBEsol single point, in our DFT code, 2 runs (96 to 101 atoms): 445 to 625 s each on 16 vCPUs (AMD EPYC, Intel Xeon).", "RPBE relaxation of a bulk crystal, in our DFT code (9 atoms): 36 s on 16 vCPUs (Intel Xeon).", "RPBE single point, in our DFT code, 2 runs (96 to 101 atoms): 593 to 965 s each on 16 vCPUs (Intel Xeon).", "r²SCAN single point, in our DFT code (101 atoms): 1,465 s on 16 vCPUs (Intel Xeon).", "PBEsol single point, in our DFT code (197 atoms): 38 s on one H100.", "RPBE single point, in our DFT code (197 atoms): 40 s on one H100.", "r²SCAN transmission in our DFT code, 3 runs (359 atoms): 147 to 172 s each on one H100.", "PBEsol transmission in our DFT code (359 atoms): 166 s on one H100.", "LAK transmission in our DFT code (359 atoms): 240 s on one H100."]}